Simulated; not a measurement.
{"formula": "Cs2Ce2PuS6", "space_group": "C2/m", "property": "relaxed structure and formation energy", "method": {"name": "r²SCAN+rVV10", "program": "dft", "known_error": "On compounds of Pa to Cm in our tests, with or without rVV10, it missed over 50 measured formation enthalpies by 0.07 to 0.08 eV per atom and 147 volumes by 2.2% on average."}, "notes": ["A learned potential took the relaxation's first steps, and DFT finished it. No distortion of lower symmetry was looked for, except any that an order of spins or orbitals brings, so the crystal may be unstable against one.", "The values with spin–orbit coupling rest on a further run, with no atom moved and the spins started along c. All the others leave it out. With Pa to Cm we haven't tested the coupling's effect on the formation energy against measurement, and it can differ much between functionals and between programs.", "The hull is built from a list of measured and predicted phases of these elements, in the same method. Most of those were relaxed by a learned potential and then loosely by DFT, which in a few left the potential's cell as it was.", "In our tests the cohesive energies of Th to Cm missed by up to 1 eV per atom.", "The density takes Pu's mass number as 244.", "The states at the Fermi level are averaged over about 0.1 eV.", "A label such as S1 counts that element's sites, in the structure's order.", "The formation energy is relative to bcc Cs, fcc Ce, distorted δ-Pu (not its usual form, antiferromagnetic in r²SCAN+rVV10, unlike the real metal) and orthorhombic S₈.", "Our list of phases has no other structure of this formula, so none was compared.", "r²SCAN leaves the 4f electron of trivalent Ce at the Fermi level, which can make an insulator a metal. A partly filled 4f shell has several states in r²SCAN, and a calculation can end in one that is up to 0.1 eV per atom above the lowest.", "A partly filled 5f shell has several states in r²SCAN, and a calculation can end in one that is up to 0.1 eV per atom above the lowest, with another gap and another ranking of the magnetic orders.", "The moments on plutonium are the spins alone, without the orbital moment, which opposes the spin and is usually as large or larger. The real moments on plutonium, and their order, may be quite different, or they may vanish. With five 5f electrons plutonium's real moment is about 1 μB at most, and with six it is zero, so a larger spin here doesn't mean a larger real moment.", "Plutonium has no stable isotope, so this crystal is radioactive.", "r²SCAN+rVV10 can give a metal moments that are too large, or that the real one lacks, and can choose the wrong order.", "The moment on Ce is the spin alone, without the orbital moment, which opposes the spin and is usually larger."], "caution": "Some of these results are doubtful; see the notes after them.", "structure": {"cell": {"a": 7.16, "b": 12.441, "c": 8.462, "beta": 106.45}, "sites": [["Cs", "4g", 0, 0.1667, 0], ["Ce", "4h", 0, 0.3339, 0.5], ["Pu", "2c", 0, 0, 0.5], ["S", "4i", 0.2707, 0, 0.3212], ["S", "8j", 0.2244, 0.1674, 0.6788]], "relaxed_in": "r²SCAN+rVV10", "before_relaxation": {"source": "a calculated one from the Alexandria database", "space_group": "C2/m", "cell": {"a": 7.203, "b": 12.457, "c": 8.532, "beta": 106.32}, "sites": [["Cs", "4g", 0, 0.1672, 0], ["Ce", "4h", 0, 0.334, 0.5], ["Pu", "2c", 0, 0, 0.5], ["S", "4i", 0.2704, 0, 0.3245], ["S", "8j", 0.2231, 0.1669, 0.6752]]}}, "values": {"formation_energy_eV_per_atom": -2.049, "energy_above_hull_meV_per_atom": 12, "cohesive_energy_eV_per_atom": 5.0, "band_gap_eV": 0.0, "states_at_fermi_level_per_eV_per_atom": 1.14, "unenhanced_sommerfeld_coefficient_mJ_per_K2_per_mol_of_atoms": 2.68, "density_g_per_cm3": 4.51, "volume_Å3_per_atom": 32.86, "magnetic_order": "ferromagnetic", "kind_of_order_is_decided_in_this_method": false, "net_moment_μB_per_formula_unit": 6.0, "formation_energy_with_spin_orbit_eV_per_atom": -2.049, "band_gap_with_spin_orbit_eV": 0.0, "states_at_fermi_level_with_spin_orbit_per_eV_per_atom": 1.23, "dimensions_of_bonding": 3, "is_polar": false, "nearest_neighbours_Å": {"Pu–S": 2.78, "Ce–S": 2.79, "Cs–S": 3.53}, "neighbours": {"Cs": "6 S (4 at 3.53 and 2 at 3.54 Å)", "Ce": "6 S (2 at 2.79, 2 at 2.80 and 2 at 2.81 Å) [CeS₆ octahedron, angles 84 to 96°]", "Pu": "6 S (2 at 2.78 and 4 at 2.80 Å) [PuS₆ octahedron, angles 84 to 96°]", "S1": "1 Pu at 2.78 Å, 2 Ce at 2.80 Å and 2 Cs at 3.53 Å", "S2": "2 Ce at 2.79 and 2.81 Å, 1 Pu at 2.80 Å and 2 Cs at 3.53 and 3.54 Å"}, "lowest_mixture_of_other_formulas": [{"formula": "CsCeS2", "space_group": "P6_3/mmc", "share_of_atoms": 0.416, "formation_energy_eV_per_atom": -2.132, "structure_is_by_analogy": true}, {"formula": "CsPuS2", "space_group": "P6_3/mmc", "share_of_atoms": 0.26, "formation_energy_eV_per_atom": -1.956, "structure_is_from": "Alexandria"}, {"formula": "Ce2PuS5", "space_group": "Pnma", "share_of_atoms": 0.208, "formation_energy_eV_per_atom": -2.241, "structure_is_by_analogy": true}, {"formula": "CsCe2S6", "space_group": "Amm2", "share_of_atoms": 0.117, "formation_energy_eV_per_atom": -1.72, "structure_is_by_analogy": true}], "energy_above_that_mixture_meV_per_atom": 12}, "notes_on_the_results": {"notes": ["Through its 6 S, Ce shares edges with 3 Ce and 3 Pu. Through its 6 S, Pu shares edges with 6 Ce. That count leaves out Cs.", "The magnetic order is undecided, since the lowest states are too close to rank with confidence.", "Any gap is under 0.05 eV. Its Fermi level lies less than 0.1 eV below a gap of about 0.6 eV, with 1 hole between them for every 11 atoms. r²SCAN puts the filled 5f levels of plutonium too high and the empty ones too low, which can close a gap, and then makes its magnetic order unreliable."]}, "run_times": {"relaxation_and_ground_state": ["The learned potential PET-OMat, first guess at the structure, which DFT may not use (11 atoms): 11 s on 4 vCPUs (AMD EPYC).", "r²SCAN+rVV10 single point (11 atoms, 24 k-points, spin-polarised): 3.7 min on 4 vCPUs (Intel Xeon).", "r²SCAN+rVV10 single point, 19 runs (spin-polarised): from 37 s (11 atoms, 120 k-points, light settings) to 18 min (22 atoms, 48 k-points, light settings) on 16 vCPUs, summing to 1.7 h.", "r²SCAN+rVV10 single point (22 atoms, 144 k-points, spin-polarised): 39 min on 32 vCPUs (Intel Xeon).", "r²SCAN+rVV10 relaxation, 3 runs (spin-polarised): from 5.0 min (11 atoms, 108 k-points, 6 steps) to 13 min (22 atoms, 72 k-points, 5 steps) on 16 vCPUs (Intel Xeon), summing to 29 min.", "r²SCAN+rVV10 relaxation (22 atoms, 144 k-points, spin-polarised, 2 steps): 43 min on 32 vCPUs (Intel Xeon).", "r²SCAN+rVV10 single point, with its SCF unconverged (22 atoms, 48 k-points, spin-polarised, light settings): 3.5 min on 16 vCPUs (Intel Xeon).", "r²SCAN+rVV10 relaxation, with its SCF unconverged (22 atoms, 144 k-points, spin-polarised): 12 min on 16 vCPUs (Intel Xeon).", "r²SCAN+rVV10 single point with band energies, 3 runs (11 atoms, 288 k-points, spin-polarised): from 2.2 min (bands at 196 k-points) to 5.3 min (bands at 17 k-points) on 16 vCPUs, summing to 11 min.", "r²SCAN+rVV10 single point with density of states (11 atoms, 48 k-points, 384-point k-mesh for the density of states, spin-polarised): 2.6 min on 16 vCPUs (Intel Xeon).", "r²SCAN+rVV10+SOC single point with density of states (11 atoms, 48 k-points, 384-point k-mesh for the density of states): 8.4 min on 16 vCPUs (Intel Xeon).", "Together these used 88 vCPU-hours."]}}